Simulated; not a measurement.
{"subject": "InGaZnO₄ with Sn on 11.1% of the Zn sites (1.4×10²¹ cm⁻³)", "series": ["Dopants on 11.1% of the Zn sites of InGaZnO₄ (1.4×10²¹ cm⁻³)", "Sn on Zn in InGaZnO₄"], "host": {"name": "InGaZnO₄", "space_group": "R3m", "conventional_vectors_ang": {"a": [-1.655, 2.867, 0.0], "b": [3.311, 0.0, 0.0], "c": [0.0, 0.0, -25.765]}, "about": "Its lattice was relaxed beforehand in our DFT code, with r²SCAN. It's a crystal with its Ga and Zn in separate layers. Real IGZO has those mixed, and in transistors is mostly amorphous.", "conduction_edge_at": "Γ", "valence_edge_at": "0.33 of the way from Γ to Z"}, "cell": {"about": "One neutral dopant in a periodic cell with the undoped lattice, so the dopants form an ordered array, all of them substitutional, with no pairs, clusters or compensating defects. It doesn't show whether so much can be dissolved, or how much of it would be active in a real sample. In particular, one neutral dopant can't form a negative DX centre by taking another's electron.", "formula": "Zn8In9Ga9O36Sn", "nearest_dopants_apart_ang": 9.9, "vectors_ang": [[-4.966, 8.601, 0.0], [9.932, 0.0, 0.0], [4.966, -0.956, -8.588]]}, "structure": {"method": "r²SCAN in VASP 6.6.1 (our patched build), on a k-mesh of 3×3×3, through Γ, with our own optimiser. PBEsol first relaxed 6 starts with no symmetry in a cell of 63 atoms: the dopant on its site, with its neighbours moved out or in, with a bond broken in either of two ways, and shaken. r²SCAN then relaxed the lowest few there, each with the symmetry that it nearly had, and the best once more with no symmetry and a bond stretched. That search was repeated in a cell of 28 atoms, where free electrons cost more, and its best form, if new, was tried too. A form with less symmetry is taken only if it's lower by about 0.03 eV. In r²SCAN, a dopant whose valence differs from the replaced atom's began with a moment, and unless one is given lost it, or was lower without it. A hybrid's own relaxation, which wasn't run, might trap a carrier that this leaves free.", "known_error": "The search can miss a lower form for a dopant with two or more spare electrons. ", "site": "Zn site, beside 4 O", "point_group": "m", "dopant's_move_ang": 0.01, "bonds_ang": ["O 2.100", "O 2.104", "O 2.112", "O 2.112"], "the_replaced_atom's_bonds_ang": ["O 1.969", "O 1.993", "O 1.993", "O 1.993"], "atoms_near_the_dopant_ang": ["Sn 0.000 0.000 0.000", "O 0.000 2.013 0.600", "O 0.000 0.017 -2.104", "O -1.757 -0.998 0.613", "O 1.757 -0.998 0.613", "O 0.000 0.009 2.406", "Ga -1.683 -0.966 2.598", "Ga 1.683 -0.966 2.598", "Ga 0.000 1.956 2.605", "Zn 1.667 -2.903 -0.020", "Zn -1.667 -2.903 -0.020", "Zn 3.355 0.033 -0.009", "Zn -3.355 0.033 -0.009", "Zn -1.690 2.910 -0.008", "Zn 1.690 2.910 -0.008", "In -1.674 -0.952 -3.103", "In 1.674 -0.952 -3.103", "In 0.000 1.954 -3.095", "O 3.292 0.014 -1.962", "O -3.292 0.014 -1.962", "O 1.659 -2.840 -1.977", "O -1.659 -2.840 -1.977", "O 0.000 -3.808 0.569", "O -1.649 2.875 -1.966", "O 1.648 2.875 -1.966", "O 3.315 1.924 0.578", "O -3.315 1.924 0.578", "O -1.656 -2.866 2.543", "O 1.656 -2.866 2.543", "O 1.653 2.884 2.530", "O -1.653 2.884 2.530", "O 3.315 0.018 2.568", "O -3.315 0.018 2.568"], "notes": ["This cell's shape keeps only a mirror of the crystal's symmetry."]}, "lattice_strain": {"method": "r²SCAN in VASP 6.6.1 (our patched build): the doped cell's stress, less the undoped cell's and corrected for the plane waves' cutoff and the forces left on its atoms, over the host's stiffness. This is the strain that would free the cell, to first order, averaged over the dopant's orientations. It includes the free carriers' own effect. The bands below are at the undoped lattice, and the gap's further change is the undoped host's under this strain, in r²SCAN.", "known_error": "Against measured lattices, for 17 dopants in Si, Ge, diamond, GaAs, GaSb and two oxides, the median error in the strain over the dopants' density was 0.25 Å³, or 9%, with every sign right, which passed our check. In those oxides, Nb's in SrTiO₃ was 1% too large, and Sn's in In₂O₃ 37% too small. It has no layered host.", "mean_linear_strain_percent": 0.589, "by_axis_percent": {"across c": 0.336, "along c": 1.097}, "linear_strain_over_the_dopants'_density_ang3": 4.32, "gap's_further_change_eV": -0.081}, "bands": {"method": "Each method is a self-consistent run in VASP 6.6.1 (our patched build) on the structure above, with a Gaussian smearing of 0.08 eV and no spin–orbit coupling. Our own script unfolds its orbitals by projecting them on the host's Bloch states. A doped cell's band edge is where most of the weight of the host's edge state has gone, so the dopant's own states may lie in the gap beyond it. Where the dopant splits degenerate states, an edge or valley is the mean of those that fold onto one k-point of the cell. Changes are from the same cell with no dopant, and an edge's own shift is against the mean potential at the cores of the host's atoms beyond the dopant's neighbours. A share on an atom is that of the weight within all the atoms' spheres. Carriers count as free where over half of their orbital (or 35%, if that gives a whole number of them) lies on the host's few states nearest the edge, or nearly all on its nearest dozen, and the edge itself holds some. Two filled orbitals that share one such state evenly count as one. The plane waves reach 430 eV, with the PAW files Ga_d_GW, In_d_GW, O_GW, Sn_d and Zn_GW. Levels are from the doped cell's valence edge, and their ranges are over the k-points that were run. The dopant's own are the states with over a quarter of their weight on it, within the energies that were looked at. For these levels, an edge that isn't well defined is taken as the undoped cell's, aligned by the potential at the cores, or, in a cell with no free carriers or partly filled band, as its lowest empty level, if that is higher.", "known_error": "Which of a dopant's carriers are bound, and its own levels, weren't checked against measurements, and one dopant in a cell can't be a mixture of charge states. Mo on 6.25% of In₂O₃'s In sites has no free electrons here in HSE06, though measured Mo-doped films have 2 to 5×10²⁰ cm⁻³. In our tests on F in ZnO and Al in Si, a cutoff of 620 eV with finer grids moved the meta-GGAs' change of gap, Fermi level and mass by at most 1%. For Al in 54 atoms of Si, a finer k-mesh moved HSE06's by 3%, 1% and under 1%. The array's shape matters. For 147 dopants in two shapes of cell, scaled to one concentration, r²SCAN's change of gap differed by a median of 0.012 eV (28% of it), and for one in ten by over 0.04 eV, or more than its own size. ", "HSE06, a screened hybrid": {"k_mesh": "2×2×2, shifted off Γ", "spin": "It was run without spin.", "outcome": "The dopant mixes so strongly with the host's conduction band that its electrons are neither clearly free nor clearly bound, so they are given no number, Fermi level or mass.", "undoped_gap_eV": 2.995, "gap_change_eV": -0.452, "conduction_edge": {"shift_eV": -0.599, "weight_kept_percent": 85, "on_the_dopant_percent": 12.0, "split_between": [{"shift_eV": -0.599, "weight_percent": 85}, {"shift_eV": 1.525, "weight_percent": 14}]}, "valence_edge": {"shift_eV": -0.146, "weight_kept_percent": 82, "on_the_dopant_percent": 0.2}, "gap_between_the_cell's_filled_and_empty_bands_at_the_k_points_run_eV": 0.693}, "r²SCAN, a meta-GGA": {"k_mesh": "5×5×5, through Γ", "spin": "It was run without spin.", "outcome": "The dopant mixes so strongly with the host's conduction band that its electrons are neither clearly free nor clearly bound, so they are given no number, Fermi level or mass.", "undoped_gap_eV": 1.749, "gap_change_eV": -0.163, "conduction_edge": {"shift_eV": -0.32, "weight_kept_percent": 90, "on_the_dopant_percent": 7.6, "split_between": [{"shift_eV": -0.32, "weight_percent": 90}, {"shift_eV": 1.676, "weight_percent": 9}]}, "valence_edge": {"shift_eV": -0.157, "weight_kept_percent": 85, "on_the_dopant_percent": 0.2}, "gap_between_the_cell's_filled_and_empty_bands_at_the_k_points_run_eV": 0.347}, "TASK, a meta-GGA made for band gaps": {"k_mesh": "5×5×5, through Γ", "spin": "It was run without spin.", "outcome": "It gives no free carriers.", "undoped_gap_eV": 2.671, "conduction_edge": {"note": "It isn't well defined, since the dopant spreads its weight over levels that lie well apart.", "split_between": [{"shift_eV": -0.452, "weight_percent": 84}, {"shift_eV": 1.348, "weight_percent": 15}]}, "valence_edge": {"shift_eV": -0.137, "weight_kept_percent": 89, "on_the_dopant_percent": 0.3}, "gap_between_the_cell's_filled_and_empty_bands_at_the_k_points_run_eV": 0.615, "impurity_bands_in_the_gap": [{"range_eV": [2.36, 3.41], "filled_percent": 100, "on_the_dopant_percent": 23, "on_its_neighbours_percent": 35, "can_hold_electrons": 2}], "energies_looked_at_eV": [-1.2, 7.5]}, "LAK, a meta-GGA made for gaps and bonding": {"k_mesh": "5×5×5, through Γ", "spin": "It was run without spin.", "outcome": "The dopant mixes so strongly with the host's conduction band that its electrons are neither clearly free nor clearly bound, so they are given no number, Fermi level or mass.", "undoped_gap_eV": 1.981, "gap_change_eV": -0.155, "conduction_edge": {"shift_eV": -0.314, "weight_kept_percent": 90, "on_the_dopant_percent": 8.7, "split_between": [{"shift_eV": -0.314, "weight_percent": 90}, {"shift_eV": 1.669, "weight_percent": 9}]}, "valence_edge": {"shift_eV": -0.159, "weight_kept_percent": 86, "on_the_dopant_percent": 0.2}, "gap_between_the_cell's_filled_and_empty_bands_at_the_k_points_run_eV": 0.37}}, "run_times": ["PBEsol relaxation of a doped cell in VASP, 12 runs (28 to 63 atoms): 49 to 714 s each on 8 vCPUs (AMD EPYC, Intel Xeon).", "r²SCAN relaxation of a doped cell in VASP, 9 runs (28 to 63 atoms): 1,124 to 4,228 s each on 32 vCPUs (AMD EPYC, Intel Xeon).", "r²SCAN relaxation of a doped cell in VASP, 5 runs (28 atoms): 301 to 3,865 s each on 16 vCPUs (AMD EPYC, Intel Xeon).", "r²SCAN relaxation of a doped cell in VASP (28 atoms): 1,306 s on 8 vCPUs (Intel Xeon).", "r²SCAN bands of the doped cell in VASP (63 atoms): 1,454 s on 32 vCPUs (Intel Xeon).", "r²SCAN stress of the doped cell in VASP (63 atoms): 6,514 s on 32 vCPUs (AMD EPYC).", "r²SCAN stress of the undoped cell in VASP (63 atoms): 3,792 s on 32 vCPUs (AMD EPYC).", "r²SCAN bands of the undoped cell in VASP (63 atoms): 1,882 s on 32 vCPUs (AMD EPYC).", "r²SCAN bands of the undoped cell with carriers in a uniform background in VASP (63 atoms): 2,279 s on 32 vCPUs (AMD EPYC).", "TASK bands of the doped cell in VASP (63 atoms): 3,863 s on 32 vCPUs (AMD EPYC).", "TASK bands of the undoped cell in VASP (63 atoms): 5,241 s on 32 vCPUs (AMD EPYC).", "TASK bands of the undoped cell with carriers in a uniform background in VASP (63 atoms): 2,999 s on 32 vCPUs (AMD EPYC).", "LAK bands of the doped cell in VASP (63 atoms): 1,901 s on 32 vCPUs (Intel Xeon).", "LAK bands of the undoped cell in VASP (63 atoms): 2,930 s on 32 vCPUs (AMD EPYC).", "LAK bands of the undoped cell with carriers in a uniform background in VASP (63 atoms): 2,734 s on 32 vCPUs (AMD EPYC).", "HSE06 bands of the doped cell in VASP (63 atoms): 6,958 s on 32 vCPUs (Intel Xeon).", "HSE06 bands of the undoped cell in VASP (63 atoms): 8,267 s on 32 vCPUs (AMD EPYC).", "HSE06 bands of the undoped cell with carriers in a uniform background in VASP (63 atoms): 8,188 s on 32 vCPUs (Intel Xeon)."]}